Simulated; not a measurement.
{"formula": "V6Ru5Pt", "space_group": "Cmmm", "property": "relaxed structure and formation energy", "method": {"name": "r²SCAN", "program": "dft", "known_error": "On magnetic metals in our tests, it missed measured formation enthalpies by 0.08 eV per atom and volumes by 2% on average. Its competing phases and elements may have used any of our builds. Put on one zero, their energies agreed within 0.13 meV per atom in nine of ten, but about one magnetic run in fifty ended in another state."}, "notes": ["A learned potential took the relaxation's first steps, and DFT finished it. No distortion of lower symmetry was looked for, except any that an order of spins or orbitals brings, so the crystal may be unstable against one.", "The values with spin–orbit coupling rest on a further run, with no atom moved and the spins started along c. All the others leave it out.", "The hull is built from a list of measured and predicted phases of these elements, in the same method. Most of those were relaxed by a learned potential and then loosely by DFT, which in a few left the potential's cell as it was.", "In our tests the cohesive energies of 22 transition metals missed by 0.4 eV per atom on average, and a compound carries its elements' errors in proportion.", "The states at the Fermi level are averaged over about 0.1 eV.", "A label such as V1 counts that element's sites, in the structure's order.", "The formation energy is relative to bcc V, hcp Ru and fcc Pt.", "Our list of phases has no other structure of this formula, so none was compared.", "r²SCAN can give a metal moments that are too large, or that the real one lacks, and can choose the wrong order."], "structure": {"cell": {"a": 4.246, "b": 12.745, "c": 6.078}, "sites": [["V", "4k", 0, 0, 0.2425], ["V", "8n", 0, 0.3308, 0.2477], ["Ru", "2b", 0.5, 0, 0], ["Ru", "4i", 0, 0.1678, 0], ["Ru", "4j", 0, 0.1652, 0.5], ["Pt", "2c", 0.5, 0, 0.5]], "relaxed_in": "r²SCAN", "before_relaxation": {"source": "a calculated one from the Alexandria database", "space_group": "Cmmm", "cell": {"a": 4.052, "b": 12.208, "c": 6.724}, "sites": [["V", "4k", 0, 0, 0.237], ["V", "8n", 0, 0.3309, 0.2468], ["Ru", "2b", 0.5, 0, 0], ["Ru", "4i", 0, 0.1676, 0], ["Ru", "4j", 0, 0.1623, 0.5], ["Pt", "2c", 0.5, 0, 0.5]]}}, "values": {"formation_energy_eV_per_atom": -0.301, "energy_above_hull_meV_per_atom": 86, "cohesive_energy_eV_per_atom": 5.73, "band_gap_eV": 0.0, "states_at_fermi_level_per_eV_per_atom": 0.96, "unenhanced_sommerfeld_coefficient_mJ_per_K2_per_mol_of_atoms": 2.26, "density_g_per_cm3": 10.16, "volume_Å3_per_atom": 13.7, "magnetic_order": "ferromagnetic", "kind_of_order_is_decided_in_this_method": true, "net_moment_μB_per_formula_unit": 6.86, "formation_energy_with_spin_orbit_eV_per_atom": -0.301, "band_gap_with_spin_orbit_eV": 0.0, "states_at_fermi_level_with_spin_orbit_per_eV_per_atom": 0.98, "dimensions_of_bonding": 3, "is_polar": false, "nearest_neighbours_Å": {"V–Ru": 2.57, "V–Pt": 2.64}, "neighbours": {"V1": "6 Ru (2 at 2.58, 2 at 2.60 and 2 at 2.62 Å), 2 Pt at 2.64 Å and 6 V (1 at 2.95, 4 at 3.03 and 1 at 3.13 Å)", "V2": "7 Ru at 2.57 to 2.63 Å, 1 Pt at 2.65 Å and 6 V at 2.96 to 3.07 Å", "Ru1": "8 V (4 at 2.58 and 4 at 2.63 Å), 4 Ru at 3.01 Å and 2 Pt at 3.04 Å", "Ru2": "8 V (2 at 2.57 and 6 at 2.60 Å) and 6 Ru (2 at 2.98, 2 at 3.01 and 2 at 3.04 Å)", "Ru3": "8 V (2 at 2.61 and 6 at 2.62 Å), 2 Pt at 2.99 Å and 4 Ru (2 at 3.03 and 2 at 3.04 Å)", "Pt": "8 V (4 at 2.64 and 4 at 2.65 Å) and 6 Ru (4 at 2.99 and 2 at 3.04 Å)"}, "lowest_mixture_of_other_formulas": [{"formula": "V5Ru3", "space_group": "Cmmm", "share_of_atoms": 0.417, "formation_energy_eV_per_atom": -0.367, "structure_is_from": "Alexandria"}, {"formula": "V3Ru5", "space_group": "Pbam", "share_of_atoms": 0.417, "formation_energy_eV_per_atom": -0.29, "structure_is_by_analogy": true}, {"formula": "VPt", "space_group": "Pmma", "share_of_atoms": 0.167, "formation_energy_eV_per_atom": -0.678, "structure_is_from": "the Materials Project"}], "energy_above_that_mixture_meV_per_atom": 86}, "run_times": {"relaxation_and_ground_state": ["The learned potential PET-OMat, first guess at the structure, which DFT may not use (12 atoms): 6 s on 4 vCPUs (AMD EPYC).", "r²SCAN single point, 10 runs: from 15 s (12 atoms, 192 k-points, light settings) to 71 s (12 atoms, 192 k-points, spin-polarised, light settings) on 4 vCPUs (Intel Xeon), summing to 7.2 min.", "r²SCAN single point, 22 runs (spin-polarised): from 8 s to 2.7 min (both of those: 24 atoms, 96 k-points, light settings) on 16 vCPUs, summing to 14 min.", "r²SCAN relaxation, 11 runs (spin-polarised): from 26 s (12 atoms, 216 k-points, 2 steps) to 3.8 min (24 atoms, 120 k-points, 11 steps) on 16 vCPUs, summing to 14 min.", "r²SCAN single point, with its SCF unconverged (12 atoms, 192 k-points, spin-polarised, light settings): 9.2 min on 4 vCPUs (Intel Xeon).", "r²SCAN single point, 5 runs (spin-polarised, light settings): from 41 s to 6.3 min (both of those: 24 atoms, 96 k-points) on 16 vCPUs, summing to 12 min.", "r²SCAN single point with band energies (12 atoms, 540 k-points, bands at 220 k-points, spin-polarised): 85 s on 16 vCPUs (Intel Xeon).", "r²SCAN single point with density of states (12 atoms, 144 k-points, 1,152-point k-mesh for the density of states, spin-polarised): 24 s on 16 vCPUs (Intel Xeon).", "r²SCAN+SOC single point with density of states (12 atoms, 144 k-points, 1,152-point k-mesh for the density of states): 37 s on 16 vCPUs (AMD EPYC).", "Together these used 12 vCPU-hours."]}}